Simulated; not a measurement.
{"formula": "Sc8Ni2In", "space_group": "C2/m", "property": "Bader charges", "method": {"name": "r²SCAN, with Bader's analysis of the density", "program": "our DFT code", "known_error": "In our tests on over 100 crystals, our DFT code's and VASP's mean charges of an element differed by 0.01 e in the median, and by about 0.3 e at most, in perchlorates, where our DFT code's match a calculation with all the electrons."}, "notes": ["Sites are numbered by element in the order of the structure's list, and are given only where an element's atoms differ by 0.05 e or more.", "A Bader charge is not an oxidation state: in a salt it's usually smaller, and in an alloy it also counts how the atoms share the space.", "Our own script averages the atoms' charges, and gives any maximum of the density on a bond between two like atoms of a non-metal or metalloid to those atoms.", "Electrons between the atoms, as in an electride, count as an atom's unless the density has a maximum there.", "The remaining notes are on the crystal's structure and ground state.", "r²SCAN can give a metal moments that are too large, or that the real one lacks, and can choose the wrong order."], "values": {"mean_charges_e": {"Sc": 0.92, "Ni": -2.67, "In": -1.98}, "charges_of_unlike_sites_e": {"Sc1": 1.24, "Sc2": 1.13, "Sc3": 1.03, "Sc4": 0.27}, "mean_basin_volumes_Å3": {"Sc": 17.5, "Ni": 29.3, "In": 39.0}}, "structure": {"cell": {"a": 16.496, "b": 3.337, "c": 8.755, "beta": 99.79}, "sites": [["Sc", "4i", 0.1615, 0, 0.5161], ["Sc", "4i", 0.1763, 0, 0.8935], ["Sc", "4i", 0.3574, 0, 0.8077], ["Sc", "4i", 0.4722, 0, 0.3155], ["Ni", "4i", 0.2619, 0, 0.2772], ["In", "2a", 0, 0, 0]], "relaxed_in": "r²SCAN", "starting_structure": "a calculated one from the Alexandria database"}, "ground_state": {"method": "r²SCAN", "program": "our DFT code", "energy_above_hull_meV_per_atom": 61, "magnetic_order": "antiferromagnetic"}, "run_times": {"this_property": ["Our DFT code, r²SCAN single point with Bader charges (22 atoms, 225 k-points, spin-polarised): 5.7 min on 16 vCPUs (Intel Xeon)."]}}